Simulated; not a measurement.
{"series": "The resistance of grain boundaries in Ag (fcc): the misorientation of the (113) twin, on other planes through [1-10]", "what_changes": "the plane's inclination to (113). A member keeps its usual name, which may be another description of the same boundary.", "about": "These values are gathered from the members' own records, and the series may have further members that aren't given here. A pair of members is compared in the methods that have both. The methods disagree on it if two put it in opposite orders, each by more than any stated margin, and it's otherwise too close to tell if one is within that margin. Signs are counted likewise. A percentage is null where the mean size is within the margin. Agreement between methods doesn't show that they're right.", "quantities": [{"quantity": "the specific resistance at 300 K, in fΩ m²", "methods_and_checks": ["Landauer transmission from plane-wave DFT, in r²SCAN, PBEsol and LAK (the meta-GGA of Lebeda, Aschebrock and Kümmel), across one flat, ordered boundary that r²SCAN relaxed from potentials' proposals. The resistance leaves out the perfect crystals' ballistic one. This method missed its lab check. As a share of what measured polycrystals show for each boundary crossed, which is itself uncertain by up to twofold, the median resistance of clean coincidence boundaries was about 90% in Al, 20% in Cu and 20% in Ni. Against less certain measurements it was about 50% in Au and 80% in Mo. Aluminium's coherent twin resisted 9 times as much as in its one measurement, in each of two programs. Earlier studies by this method missed too, as real boundaries in bulk metals resisted more than the calculated ones."], "members": [{"member": "Σ11 (113)[1-10] symmetric tilt boundary, at 0.0°", "r²SCAN": 0.0647, "PBEsol": 0.0685, "LAK": 0.064}, {"member": "Σ11 (441)/(-2-25)[1-10] asymmetric tilt boundary, at 54.7°", "note": "A lower candidate was set aside, since its grains had distorted to their middles or its relaxation hadn't ended. The bicrystal in which it was searched was distorted even in its grains' middles, so thicker grains may have another form.", "r²SCAN": 0.164, "PBEsol": 0.177, "LAK": 0.159}, {"member": "Σ11 (77-1)/(-5-57)[1-10] asymmetric tilt boundary, at 70.5°", "note": "A lower candidate was set aside, since its grains had distorted to their middles or its relaxation hadn't ended.", "r²SCAN": 0.173, "PBEsol": 0.19, "LAK": 0.168}, {"member": "Σ11 (332)[1-10] symmetric tilt boundary, at 90.0°", "r²SCAN": 0.17, "PBEsol": 0.185, "LAK": 0.162}], "agreement": {"margin": 0.02, "all methods": {"on_each_member's_sign": {"agree": 4, "disagree": 0}, "on_each_pair's_order": {"agree": 3, "disagree": 0, "too_close_to_tell": 3}}, "PBEsol against r²SCAN": {"on_each_member's_sign": {"agree": 4, "disagree": 0}, "on_each_pair's_order": {"agree": 3, "disagree": 0, "too_close_to_tell": 3}, "mean_difference": 0.0122, "mean_absolute_difference_as_percent_of_the_mean_size": 8.5, "mean_absolute_difference_in_changes_between_members_as_percent_of_their_mean_size": 12.6}, "LAK against r²SCAN": {"on_each_member's_sign": {"agree": 4, "disagree": 0}, "on_each_pair's_order": {"agree": 3, "disagree": 0, "too_close_to_tell": 3}, "mean_difference": -0.00467, "mean_absolute_difference_as_percent_of_the_mean_size": 3.3, "mean_absolute_difference_in_changes_between_members_as_percent_of_their_mean_size": 6.6}}}]}